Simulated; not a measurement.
{"series": "on bare Ir(111): SiMe₃L dissociates at its bond to L", "what_changes": "the ligand L", "about": "These values are gathered from the members' own records, and the series may have further members that aren't given here. A pair of members is compared in the methods that have both. The methods disagree on it if two put it in opposite orders, each by more than any stated margin, and it's otherwise too close to tell if one is within that margin. Signs are counted likewise. A percentage is null where the mean size is within the margin. Agreement between methods doesn't show that they're right.", "quantities": [{"quantity": "the largest rise on the whole way from the reactants to the products, any desorption included, in eV", "methods_and_checks": ["Plane-wave PAW DFT on slabs in the DFT code, with no zero-point terms. A learned potential proposed the structures, r²SCAN+rVV10 converged them, and any other method is a single point on those. This sort of step missed our check against measurements. Against 10 barriers from the gas to the dissociation of H₂, CH₄ and NH₃ on elemental metals, derived from experiments, r²SCAN+rVV10 was off by 0.34 eV on average (55% of their mean size), and too low in 9. Of 24 differences over 0.3 eV between those cases, r²SCAN+rVV10 had the right sign in 24, and was off by 0.26 eV (35%) on average. Most of the references are for a rigid face, where ours relaxes. That of H₂ on Ru is on the way in from the gas, where ours is a later saddle. No precursor was checked. RPBE has no dispersion term, so can put a state that dispersion binds, as it does a large adsorbed molecule, far too high. The methods' agreement is therefore also counted without it."], "members": [{"member": "H", "note": "No saddle was found.", "r²SCAN+rVV10": 0.0}, {"member": "NMe₂", "note": "Its own record lists a doubt.", "r²SCAN+rVV10": 1.08, "rev-vdW-DF2": 1.05, "RPBE": 2.0}]}, {"quantity": "the reaction energy, in eV", "methods_and_checks": ["Plane-wave PAW DFT on slabs in the DFT code, with no zero-point terms. A learned potential proposed the structures, r²SCAN+rVV10 converged them, and any other method is a single point on those. This sort of step missed our check against measurements. Against 10 barriers from the gas to the dissociation of H₂, CH₄ and NH₃ on elemental metals, derived from experiments, r²SCAN+rVV10 was off by 0.34 eV on average (55% of their mean size), and too low in 9. Of 24 differences over 0.3 eV between those cases, r²SCAN+rVV10 had the right sign in 24, and was off by 0.26 eV (35%) on average. Most of the references are for a rigid face, where ours relaxes. That of H₂ on Ru is on the way in from the gas, where ours is a later saddle. No precursor was checked. RPBE has no dispersion term, so can put a state that dispersion binds, as it does a large adsorbed molecule, far too high. The methods' agreement is therefore also counted without it."], "members": [{"member": "H", "r²SCAN+rVV10": -2.02, "rev-vdW-DF2": -1.66, "RPBE": -0.46}, {"member": "NMe₂", "note": "Its own record lists a doubt.", "r²SCAN+rVV10": -1.83, "rev-vdW-DF2": -1.43, "RPBE": 0.5}], "agreement": {"margin": 0.03, "all methods but RPBE": {"on_each_member's_sign": {"agree": 2, "disagree": 0}, "on_each_pair's_order": {"agree": 1, "disagree": 0}}, "all methods": {"on_each_member's_sign": {"agree": 1, "disagree": 1}, "on_each_pair's_order": {"agree": 1, "disagree": 0}}, "rev-vdW-DF2 against r²SCAN+rVV10": {"on_each_member's_sign": {"agree": 2, "disagree": 0}, "on_each_pair's_order": {"agree": 1, "disagree": 0}, "mean_difference": 0.38, "mean_absolute_difference_as_percent_of_the_mean_size": 19.7, "mean_absolute_difference_in_changes_between_members_as_percent_of_their_mean_size": 21.1}, "RPBE against r²SCAN+rVV10": {"on_each_member's_sign": {"agree": 1, "disagree": 1}, "on_each_pair's_order": {"agree": 1, "disagree": 0}, "mean_difference": 1.95, "mean_absolute_difference_as_percent_of_the_mean_size": 101.0, "mean_absolute_difference_in_changes_between_members_as_percent_of_their_mean_size": 405.3}}}]}